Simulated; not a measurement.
{"formula": "SrAg2SiSe4", "space_group": "I222", "property": "second-order optical susceptibility", "method": {"name": "r²SCAN perturbation theory to third order, for the electrons at low frequency with the ions held, on the structure from r²SCAN+rVV10", "program": "The DFT code, with our own scripts for the figures over directions", "known_error": "In our tests on CdTe, ZnGeP₂, GaAs and ZnO, whose gaps in r²SCAN are under 1.5 eV, the largest entries were 1.2, 1.2, 1.35 and 3.2 times those measured with infrared light (ZnO's by Zu et al., arXiv:2304.14532), and a smaller entry was far rougher."}, "notes": ["The response has local fields but no excitons, and keeps r²SCAN's own gap, which is about 0.5 eV on its k-mesh, though a mesh can miss the band edges.", "d is half of χ⁽²⁾, in Voigt's notation with x, y and z along a, b and c. Symmetry, and Kleinman's at low frequency, gives the entries that aren't listed, and all change sign in the inverted crystal.", "A powder's d is Kurtz and Perry's root mean square over orientations, which ignores phase matching. The largest d is a size, without its sign.", "The remaining notes are on the crystal's structure and ground state.", "r²SCAN+rVV10 puts Cu's and Ag's filled d levels too high, so such a compound's gap is typically 0.6 to 1.1 eV too narrow, and can close."], "values": {"powder_d_pm_per_V": 3.14, "largest_d_with_pump_and_harmonic_polarised_alike_pm_per_V": 4.29, "light_polarised_for_that_d": "at θ = 55° from z and φ = 45° from x", "d_pm_per_V": {"d14": -3.72}, "refractive_indices_for_light_polarised": {"along a": 2.737, "along b": 2.638, "along c": 2.456}, "miller_ratio_pm_per_V": 0.016}, "structure": {"cell": {"a": 7.057, "b": 7.105, "c": 7.842}, "sites": [["Ag", "4i", 0, 0, 0.3091], ["Sr", "2b", 0.5, 0, 0], ["Si", "2d", 0, 0.5, 0], ["Se", "8k", 0.1868, 0.3097, 0.1624]], "relaxed_in": "r²SCAN+rVV10", "starting_structure": "a calculated one, made by putting other elements into a structure from the Materials Project or the Crystallography Open Database and relaxing it with the learned potential PET-OMat"}, "ground_state": {"method": "r²SCAN+rVV10", "program": "dft", "energy_above_hull_meV_per_atom": 0, "magnetic_order": "none"}, "notes_on_the_results": {"notes": ["Miller's ratio is the powder's d over the cube of the mean linear susceptibility. The run bounds its own numerical error at 0.02 pm/V in an entry of d."]}, "run_times": {"this_property": ["r²SCAN DFPT Raman tensors and χ⁽²⁾ with their ground state (8 atoms, 4×4×4 k-mesh, 9×9×9 k-mesh for the density and further k-points of its own for the field's response): 8.0 min on 16 vCPUs (AMD EPYC)."]}}